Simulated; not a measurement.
{"film": "amorphous HfO₂", "guest": "Sr", "method": "Plane-wave PAW DFT in our DFT code, at Γ, in fixed periodic cells with one added atom of the guest. Many starts were proposed by a learned potential, and r²SCAN found every structure here, with a cutoff of 330 eV, coarse grids and a held total spin. Energies are single points at those structures, with a free spin and the program's search for lower electronic states, in r²SCAN, r²SCAN+rVV10 and PBEsol at 570 eV, and in HSE06 and DD-PBE0 at 510 eV. (The cutoffs are smooth, and the program's warnings quote their upper ends, 10% higher.) Another method may prefer another site, spin or path than r²SCAN's. DD-PBE0 is PBE0 with 1/ε∞ of exact exchange, here 0.23. A full shell with a wide gap was tested for a magnetic state only in r²SCAN. There is no spin–orbit coupling, and no thermal or zero-point term. A cell's highest filled and lowest empty Kohn–Sham levels are given where they lie at the guest, shifted for its images, which can put them outside the gap.", "cells": "The film is modelled by 6 periodic cells, with no surface, which were chosen from 12 for a low energy and a wide gap. First the learned potential PET-MAD-S 1.6 quenched them from the melt at a median rate of about 70 K/ps, with springs to keep hot anions from pairing. r²SCAN, in an earlier build of our DFT code, then aged each by keeping whichever of over 100 local disturbances lowered it, and r²SCAN+rVV10 relaxed it to zero stress. This record uses 4 of them.", "check_against_measurements": "We found no measured energy of solution or charge level to check these against. Ten ions' bonds in silica, two silicate glasses and As₂Se₃ were a mean of 3.7% from those in X-ray absorption, and mostly too long, which missed our mark of 3%. The measured ions have compensating charges nearby, which these lack, and six are in a glass of another composition.", "known_errors": "Cells scatter by a median 0.14 eV, and in 10 trials another seed's first search moved the stablest energy by a mean of 0.15 eV (each about 6% of a typical one), and at worst by 0.65 eV. In cells four times as large, 9 energies at charge +1 moved by a mean of 0.02 eV (about 1%), 16 at +2 by 0.10 eV (2%), and 10 at higher charges by 0.25 eV (5%), and at worst by 0.53 eV. About a tenth of charged sites have a potential that is centred away from the guest, and can be further off. VASP's r²SCAN, at the same structures, differed from 21 energies of solution by a mean of 0.04 eV (1.5%). A search twice as hard found a site over 0.1 eV lower for 16 of 81 charges, and ended that much higher for 3. Real films have rarer and deeper sites, and other defects, than a few small cells do, and their density may differ.", "film_alone": {"atoms_in_a_cell": {"Hf": 36, "O": 72}, "density_g_per_cm3": 9.71, "r²SCAN_permittivity_at_Γ_as_a_median_of_three_cells": {"static": 19.0, "optical": 4.43}, "gap_at_Γ_eV": {"r²SCAN": 4.46, "r²SCAN+rVV10": 4.43, "PBEsol": 3.91, "HSE06": 5.57, "DD-PBE0": 6.14}}, "definitions": "An energy of solution is that of moving one atom from its own crystal (fcc Sr, relaxed in each semilocal method on a dense mesh), or from the vacuum, to the lowest site found in a cell. Any electrons go to or from the middle of that method's gap. A real contact sets another Fermi level, and each eV higher adds the charge × 1 eV, so a negative energy needn't mean that the metal dissolves. A charge is the whole cell's, and needn't be the guest's oxidation state. Its images are corrected by Kumagai and Oba's scheme. Charges from 0 to +2 were tried. A learned potential relaxed over 100 starts in a cell, in its voids and its bonds, and at each charge r²SCAN relaxed the lowest few and some others. In cell 1 r²SCAN also started from low sites found there for Nb, Mo and Cd. In cell 2 r²SCAN also started from low sites found there for Ca, Tl and Cd. In cell 3 r²SCAN also started from low sites found there for Ba and Mo. In cell 4 r²SCAN also started from low sites found there for Pb, In and Ba. The guest replaces no atom, so a slow reaction with the film could end lower. A charge has values only if r²SCAN leaves no loose electron, hole or spin in the film in at least half of the cells, though the film's own bonds may take up or give a pair of electrons. A level under 0 or over the gap lies in a band. Two of the film's atoms count as bonded up to 0.33 Å over their covalent radii's sum, unless both are Si, Ge, B or P and they share two or more N, O or C neighbours. A bond is listed as broken or made only if their distance also changes by over 0.5 Å, and a metal's contacts with metals, Si or Ge aren't listed.", "stablest_charge_at_mid-gap": {"r²SCAN": "+2", "r²SCAN+rVV10": "+2", "PBEsol": "+2", "HSE06": "+2", "DD-PBE0": "+2"}, "its_mean_energy_of_solution_eV": {"from_its_crystal": {"r²SCAN": -3.79, "r²SCAN+rVV10": -4.14, "PBEsol": -3.83}, "from_the_free_atom": {"r²SCAN": -5.62, "r²SCAN+rVV10": -6.12, "PBEsol": -5.65, "HSE06": -5.44, "DD-PBE0": -5.41}}, "methods_agree_on": {"the_sign_from_its_crystal": true, "the_sign_from_the_free_atom": true}, "by_charge": {"+2": {"mean_from_its_crystal_eV": {"r²SCAN": -3.79, "r²SCAN+rVV10": -4.14, "PBEsol": -3.83}, "mean_from_the_free_atom_eV": {"r²SCAN": -5.62, "r²SCAN+rVV10": -6.12, "PBEsol": -5.65, "HSE06": -5.44, "DD-PBE0": -5.41}, "r²SCAN_lowest_sites": {"cell 1": {"from_its_crystal_eV": -2.31, "charge_correction_in_that_eV": 0.51, "film's_bonds_changed": {"broken": {"Hf–O": 6}, "made": {"Hf–O": 8}}, "neighbours_Å": "O 2.43, O 2.45, O 2.48, O 2.54, O 2.58, O 2.61, O 2.92, O 3.02, O 3.15", "guest's_Bader_charge_e": 1.58, "cell's_moment_μB": 0, "atoms_within_3.6_Å_of_the_guest_xyz": "O -1.18 -1.83 1.08; O 1.79 -0.90 1.41; O 0.99 -0.80 -2.13; O 1.06 1.80 1.46; O 0.30 1.95 -1.67; O -2.50 0.73 -0.17; O -1.34 -2.02 -1.62; O 2.97 0.30 -0.46; Hf -1.75 2.12 -1.36; Hf 0.38 -1.82 2.54; O -0.96 2.98 0.35; O -1.98 0.11 -2.67; O -1.87 1.27 2.58; Hf 1.09 3.26 -0.21; Hf 2.75 -1.63 -1.29; Hf -0.90 -3.43 -0.22; Hf 1.65 1.00 -3.00; Hf 3.05 1.07 1.56"}, "cell 2": {"from_its_crystal_eV": -4.27, "charge_correction_in_that_eV": 0.34, "film's_bonds_changed": {"broken": {"Hf–O": 20}, "made": {"Hf–O": 21}}, "neighbours_Å": "O 2.31, O 2.34, O 2.37, O 2.48, O 2.60, O 2.66, O 2.73", "guest's_Bader_charge_e": 1.61, "cell's_moment_μB": 0, "atoms_within_3.6_Å_of_the_guest_xyz": "O 0.12 -1.99 1.15; O -1.96 0.55 -1.14; O 0.89 1.82 1.22; O -0.30 -1.84 -1.63; O 2.36 -1.10 0.08; O 1.72 0.39 -1.99; O -0.84 0.53 2.54; Hf 0.82 -1.05 -3.08; Hf 2.02 -1.67 2.10; O -2.60 1.77 1.28; Hf -0.68 2.57 2.14; Hf -2.10 2.58 -0.97; O -3.13 -1.24 1.01; Hf 3.50 0.54 -0.41"}, "cell 3": {"from_its_crystal_eV": -3.9, "charge_correction_in_that_eV": 0.49, "film's_bonds_changed": "none", "neighbours_Å": "O 2.40, O 2.47, O 2.53, O 2.60, O 2.67, O 2.74, O 2.76, O 3.07", "guest's_Bader_charge_e": 1.62, "cell's_moment_μB": 0, "atoms_within_3.6_Å_of_the_guest_xyz": "O 0.73 -2.23 0.51; O -1.78 -1.22 1.18; O 0.64 0.76 -2.33; O -1.83 -0.64 -1.72; O 1.13 0.67 2.32; O -1.37 1.22 2.04; O 0.42 2.71 0.34; O 2.51 1.70 -0.53; Hf 0.95 2.58 -1.70; Hf -0.06 -2.27 2.52; Hf 2.26 2.12 1.46; O -1.16 2.62 -2.08; Hf -2.76 1.30 -1.83; Hf -3.12 -1.76 -0.22"}, "cell 4": {"from_its_crystal_eV": -4.69, "charge_correction_in_that_eV": 0.39, "film's_bonds_changed": {"broken": {"Hf–O": 15}, "made": {"Hf–O": 16}}, "neighbours_Å": "O 2.35, O 2.36, O 2.49, O 2.60, O 2.62, O 2.79, O 2.90", "guest's_Bader_charge_e": 1.63, "cell's_moment_μB": 0, "atoms_within_3.6_Å_of_the_guest_xyz": "O -1.19 1.78 -0.97; O 1.97 -0.24 -1.28; O -0.99 -1.94 -1.21; O 1.40 2.19 0.03; O -0.75 -2.09 1.39; O 1.78 -1.08 1.85; O -1.20 0.30 2.62; Hf 1.06 -2.94 1.12; Hf -0.30 3.42 -0.23; Hf 1.03 0.14 3.36; Hf -2.30 -2.74 0.10; Hf 2.93 1.61 -1.32"}}}}, "charges_with_no_value": {"0": "In r²SCAN an electron lies in the film, away from the guest, in most or all of the cells.", "+1": "In r²SCAN an electron lies in the film, away from the guest, in most or all of the cells."}, "doubts": ["Some of these results are doubtful; see the notes after them."], "notes_on_the_results": {"doubts": ["At charge +2 in cell 2, a site that was lower only by the film's own settling was passed over.", "At charge +2, the cells' sites rank quite differently in PBEsol than in r²SCAN, so the mean there is probably too high, and its levels unsure."]}, "run_times": ["the guest's starting places, by geometry alone, 4 runs: 4 to 6 s each on 4 vCPUs (AMD EPYC, AMD EPYC 9755).", "relaxations with a learned potential, and not DFT, 24 runs (109 atoms): 3 to 28 s each on one shared H100.", "relaxations at each charge, in r²SCAN at the searches' cutoff, in our DFT code (109 atoms): 46 s on one H200.", "relaxations at each charge, in r²SCAN at the searches' cutoff, in our DFT code, 8 runs (109 atoms): 2 to 374 s each on 4 vCPUs (AMD EPYC, AMD EPYC 9755).", "single points in r²SCAN, then r²SCAN+rVV10, then PBEsol, with the search for lower states, in our DFT code, 8 runs (108 to 109 atoms): 116 to 352 s each on 8 vCPUs (AMD EPYC, AMD EPYC 9755).", "single points in HSE06, then DD-PBE0, with the search for lower states, in our DFT code, 4 runs (108 atoms): 16 to 25 s each on one H200.", "relaxations of the film with the guest taken out, in r²SCAN at the searches' cutoff, in our DFT code, 7 runs (108 atoms): 114 to 521 s each on 4 vCPUs (AMD EPYC 9755).", "single points in r²SCAN, with the search for lower states, in our DFT code, 6 runs (108 atoms): 111 to 278 s each on 8 vCPUs (AMD EPYC 9755).", "single points in HSE06, then DD-PBE0, with the search for lower states, in our DFT code, 4 runs (109 atoms): 17 to 21 s each on one H100.", "relaxations at each charge, in r²SCAN at the searches' cutoff, in our DFT code, 3 runs (109 atoms): 39 to 47 s each on one H100.", "the free atom in r²SCAN, in our DFT code (1 atoms): 42 s on 8 vCPUs (AMD EPYC).", "the free atom in r²SCAN+rVV10, in our DFT code (1 atoms): 44 s on 8 vCPUs (AMD EPYC).", "the free atom in PBEsol, in our DFT code (1 atoms): 8 s on 8 vCPUs (AMD EPYC).", "the free atom in HSE06, in our DFT code (1 atoms): 36 s on 8 vCPUs (AMD EPYC).", "the free atom in DD-PBE0, in our DFT code (1 atoms): 29 s on 8 vCPUs (AMD EPYC).", "the guest's own crystal, relaxed in r²SCAN, in our DFT code (1 atoms): 41 s on 8 vCPUs (AMD EPYC).", "the guest's own crystal, relaxed in r²SCAN+rVV10, in our DFT code (1 atoms): 44 s on 8 vCPUs (AMD EPYC).", "the guest's own crystal, relaxed in PBEsol, in our DFT code (1 atoms): 12 s on 8 vCPUs (AMD EPYC)."]}